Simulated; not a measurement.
{"formula": "Zr6AuSn2", "space_group": "P-62m", "property": "relaxed structure and formation energy", "method": {"name": "r²SCAN", "program": "our DFT code", "known_error": "On alloys and other crystals with few anions or none in our tests, it missed measured formation enthalpies by 0.05 eV per atom and volumes by 1.5% on average. Its competing phases and elements may have used any of our builds. Put on one zero, their energies agreed within 0.13 meV per atom in nine of ten, but about one magnetic run in fifty ended in another state."}, "notes": ["A learned potential took the relaxation's first steps, and DFT finished it. No distortion of lower symmetry was looked for, except any that an order of spins or orbitals brings, so the crystal may be unstable against one.", "The values with spin–orbit coupling rest on a further run, with no atom moved. All the others leave it out. In our tests on six compounds, our DFT code and VASP differed by 0.01 eV per atom on average in the coupling's effect on the formation energy.", "The hull is built from a list of measured and predicted phases of these elements, in the same method. Most of those were relaxed by a learned potential and then loosely by DFT, which in a few left the potential's cell as it was.", "In our tests the cohesive energies of 22 transition metals missed by 0.4 eV per atom on average, and a compound carries its elements' errors in proportion.", "The states at the Fermi level are averaged over about 0.1 eV.", "A label such as Zr1 counts that element's sites, in the structure's order.", "The formation energy is relative to ω-Zr (lower in r²SCAN than its usual form), fcc Au and grey Sn.", "Our list of phases has no other structure of this formula, so none was compared.", "r²SCAN puts grey tin, the reference for Sn, about 0.1 eV per atom too far below white tin, the metal (against the real difference in Mehl et al., arXiv:2010.07168). So a metal's formation energy can be about 0.1 eV too high for each Sn atom, as our fit to measured intermetallics also finds, with a wide scatter. That changes its energy above the hull only where elemental Sn is a competing phase."], "structure": {"cell": {"a": 7.931, "c": 3.711}, "sites": [["Zr", "3f", 0.4023, 0, 0], ["Zr", "3g", 0.742, 0, 0.5], ["Au", "1a", 0, 0, 0], ["Sn", "2d", "1/3", "2/3", 0.5]], "relaxed_in": "r²SCAN", "before_relaxation": {"source": "a calculated one from the Alexandria database", "space_group": "P-62m", "cell": {"a": 7.983, "c": 3.684}, "sites": [["Zr", "3f", 0.4012, 0, 0], ["Zr", "3g", 0.7391, 0, 0.5], ["Au", "1a", 0, 0, 0], ["Sn", "2d", "1/3", "2/3", 0.5]]}}, "values": {"formation_energy_eV_per_atom": -0.514, "energy_above_hull_meV_per_atom": 23, "cohesive_energy_eV_per_atom": 5.41, "band_gap_eV": 0.0, "states_at_fermi_level_per_eV_per_atom": 0.74, "unenhanced_sommerfeld_coefficient_mJ_per_K2_per_mol_of_atoms": 1.75, "density_g_per_cm3": 8.07, "volume_Å3_per_atom": 22.46, "magnetic_order": "none", "formation_energy_with_spin_orbit_eV_per_atom": -0.533, "band_gap_with_spin_orbit_eV": 0.0, "states_at_fermi_level_with_spin_orbit_per_eV_per_atom": 0.74, "dimensions_of_bonding": 3, "is_polar": false, "nearest_neighbours_Å": {"Zr–Au": 2.76, "Zr–Sn": 2.99}, "neighbours": {"Zr1": "4 Sn at 3.05 Å, 1 Au at 3.19 Å and 8 Zr (2 at 3.27, 4 at 3.36 and 2 at 3.71 Å)", "Zr2": "2 Au at 2.76 Å, 2 Sn at 2.99 Å and 10 Zr at 3.27 to 3.71 Å", "Au": "9 Zr (6 at 2.76 and 3 at 3.19 Å)", "Sn": "9 Zr (3 at 2.99 and 6 at 3.05 Å)"}, "shortest_distances_of_other_pairs_Å": {"Au–Au": 3.71, "Sn–Sn": 3.71}, "lowest_mixture_of_other_formulas": [{"formula": "Zr5Sn3", "space_group": "P6_3/mcm", "share_of_atoms": 0.593, "formation_energy_eV_per_atom": -0.633, "structure_is_from": "the Materials Project"}, {"formula": "Zr3Au", "space_group": "Pm-3n", "share_of_atoms": 0.296, "formation_energy_eV_per_atom": -0.375, "structure_is_from": "the Materials Project"}, {"formula": "Zr2Au", "space_group": "I4/mmm", "share_of_atoms": 0.111, "formation_energy_eV_per_atom": -0.452, "structure_is_from": "the Materials Project"}], "energy_above_that_mixture_meV_per_atom": 23}, "notes_on_the_results": {"notes": ["No lower state came from starting with parallel or opposed spins."]}, "run_times": {"relaxation_and_ground_state": ["The learned potential PET-MAD, first guess at the structure, which DFT may not use (9 atoms): 20 s on 4 vCPUs (Intel Xeon).", "Our DFT code, r²SCAN single point, 10 runs (9 atoms): from 16 s (54 k-points, spin-polarised) to 53 s (250 k-points, spin-polarised, light settings) on 4 vCPUs (AMD EPYC), summing to 4.4 min.", "Our DFT code, r²SCAN single point, 2 runs (18 atoms, spin-polarised, light settings): 31 s (5×5×5 k-mesh) and 34 s (180 k-points) on 16 vCPUs (AMD EPYC).", "Our DFT code, r²SCAN relaxation (9 atoms, 250 k-points, 5 steps): 30 s on 4 vCPUs (AMD EPYC).", "Our DFT code, r²SCAN relaxation (9 atoms, 637 k-points, 5 steps): 17 s on 16 vCPUs (AMD EPYC).", "Our DFT code, r²SCAN single point with band energies (9 atoms, 275 k-points, bands at 132 k-points): 10 s on 16 vCPUs (AMD EPYC).", "Our DFT code, r²SCAN single point with density of states (9 atoms, 128 k-points, 1,024-point k-mesh for the density of states): 29 s on 4 vCPUs (AMD EPYC).", "Our DFT code, r²SCAN+SOC single point with density of states (9 atoms, 128 k-points, 1,024-point k-mesh for the density of states): 27 s on 16 vCPUs (AMD EPYC).", "Together these used 55 vCPU-minutes."]}}